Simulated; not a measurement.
{"formula": "BiCuHfS4", "space_group": "Imma", "property": "refractive index and optical absorption", "method": {"name": "r²SCAN by independent particles, moved to HSE06's gap, without excitons, local fields, phonons or spin–orbit coupling", "program": "dft", "known_error": "In our tests on 54 crystals with direct gaps over 1.2 eV, it missed the refractive index measured below the gap by 3% on average, while Abbe numbers were about a quarter too high, and absorption near the edge was often only half the measured."}, "notes": ["If p, d or f levels of Bi form a band edge, spin–orbit coupling mixes them, which can brighten a weak or forbidden transition, though not one that parity forbids, and can shrink the spread between polarisations.", "The onsets share the error of HSE06's gap. In our tests on nine compounds of Cu with an early transition metal, HSE06 was usually too wide, by 0.3 eV on average, and in two such oxides of Ag it was within 0.25.", "Coordinates of k are in the reciprocal axes of the conventional cell.", "The remaining notes are on the crystal's structure and ground state.", "r²SCAN puts Cu's and Ag's filled d levels too high, so such a compound's gap is typically 0.6 to 1.1 eV too narrow, and can close."], "caution": "Some of these results are doubtful; see the notes after them.", "structure": {"cell": {"a": 7.492, "b": 7.591, "c": 10.902}, "sites": [["Bi", "4a", 0, 0, 0], ["Cu", "4e", 0, 0.25, 0.6212], ["Hf", "4c", 0.25, 0.25, 0.25], ["S", "8h", 0, 0.0139, 0.2553], ["S", "8i", 0.2324, 0.25, 0.4825]], "relaxed_in": "r²SCAN", "starting_structure": "a calculated one from the Alexandria database"}, "values": {"refractive_index_at_long_wavelengths": 3.11, "electronic_permittivity": 9.65, "refractive_index_at_589_nm": 3.57, "refractive_index_at_589_nm_by_polarisation": {"along a": 3.73, "along b": 3.33, "along c": 3.64}, "birefringence_at_long_wavelengths": 0.066, "birefringence_at_589_nm": 0.402, "abbe_number": null, "onset_of_direct_absorption_at_1_per_μm_eV": 1.61, "onset_above_band_gap_eV": 0.43, "onset_of_direct_absorption_at_10_per_μm_eV": 2.43, "direct_absorption_at_589_nm_per_μm": 4.8, "efficiency_of_an_ideal_solar_cell_0.5_μm_thick_by_direct_absorption_percent": 22.1}, "ground_state": {"method": "r²SCAN", "program": "dft", "energy_above_hull_meV_per_atom": 23, "magnetic_order": "none"}, "notes_on_the_results": {"notes": ["Every transition is moved up by 0.55 eV, which makes the least direct gap 1.36 eV, as in HSE06. The band gap in HSE06 is 1.18 eV, and without phonons nothing is absorbed between the two.", "The transition across r²SCAN's least direct gap, at the zone-boundary point k = (0, 0, 1), is weak: its Kane energy 2|p|²/m is 0.22 eV, as a mean over polarisations (0.00 along a, 0.56 along b and 0.11 along c). That is summed over the 2 transitions within about 0.03 eV of the lowest. The first transition at that point whose mean Kane energy is 1 eV or more lies 0.91 eV higher.", "Some polarisation reaches 1 per μm at 1.51 eV, and at 1.89 eV all of them do, a spread of 0.37 eV. By axis, it is first reached at 1.89 eV along a, 1.51 eV along b and 1.63 eV along c.", "Up to 8 eV, the mean ε₂, smoothed, has peaks of 13 at 3.5 eV and 12 at 5.2 eV.", "Light of 589 nm lies above the direct gap, so the index there is the real part of a complex one, which we haven't tested and which can change fast with the wavelength. The mean index rises by 0.4284 from 656 to 486 nm, for an Abbe number of 6.0, which doesn't count, since the crystal absorbs at or near those wavelengths.", "Sunlight (AM1.5G) offers 40.9 mA/cm² above the band gap of 1.18 eV, of which a film 500 nm thick on a mirror, with no reflection at its front, absorbs 27.4 by direct transitions. With only the radiative loss of a perfect absorber with that gap, a film's efficiency would be 22.1%.", "Spin–orbit coupling, which is left out, narrows the least direct gap by 0.06 eV, and may move the onsets by as much."]}, "run_times": {"this_property": ["HSE06 single point with band energies (14 atoms, 48 k-points, bands at 5 k-points): 70 s on 16 vCPUs (AMD EPYC).", "r²SCAN single point with independent-particle optics, 2 runs (14 atoms, 5×5×5 k-mesh): 32 s (1 k-point for the optics, 31 empty bands) and 13 min (69 empty bands) on 4 vCPUs (AMD EPYC).", "Together these used 74 vCPU-minutes."]}}